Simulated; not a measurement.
{"material": "WC on α-Ga₂O₃(0001)", "family": "contacts to zinc oxide and gallium oxide", "design": {"semiconductor": "alpha-Ga2O3", "face": "(0001)", "contact": "WC"}, "name": "WC on α-Ga₂O₃(0001)", "semiconductor": "alpha-Ga2O3", "semiconductor_face": "(0001)", "contact": "WC", "contact_structure": "WC type", "contact_space_group": "P-6m2", "spin": "none, so any magnetic order is left out", "terminating_element": null, "segregated_element": null, "method": "Periodic cells of alternating semiconductor and contact, each with two interfaces and its own orientation of the contact, which takes the strain. The learned potential PET-MAD chose each cell's endings and arrangement. Our DFT code then relaxed all but the semiconductor's middle in r²SCAN (PAW, 480 eV). A barrier joins r²SCAN's Fermi level to the bulk's HSE06 band edges through the electrostatic potential in that middle, with spin–orbit coupling in the valence edge. It and the interface energy are means of the cell's two interfaces. The interface energy is against the bulk semiconductor and the strained contact, whose strain energy is the learned potential's, at the chemical potentials given, which are in the middle of any range that is left free, and against the pure element for any added atoms. That with no reservoir has each cell at the potentials that favour it least, of those that the two crystals allow. A relaxation has settled once its forces are under 0.12 eV/Å and the next step promises under 0.03 eV, or once they are under 0.35 eV/Å and two steps have gained under 0.03 eV.", "check_against_measurements": {"summary": "This method failed its comparison with measurements on such contacts. Against published electron barriers of 28 contacts on ZnO and β-Ga₂O₃, it was 0.57 eV off (root mean square), and 0.28 eV too low on average. The difference between two contacts was 0.75 eV off, which is worse than the 0.25 eV of predicting none, as it makes barriers vary with the metal far more than measured ones do. Compounds and interface energies are unchecked. That comparison came before the search was made to favour stoichiometric faces, and a rerun of most of its cases was still worse than predicting none. The calculated gaps of ZnO and β-Ga₂O₃ are only 2.50 and 4.19 eV, against a measured 3.35 (as quoted in Allen's thesis, University of Canterbury, 2008) and 4.88 (as quoted by Mock et al., Physical Review B 96, 245205, 2017), so hole barriers are probably too low. So these values are this method's, and aren't known to be a real contact's.", "properties": {}}, "notes": ["with one cell, the barrier is that of the arrangement found, and another search could give a different one", "every interface is clean and at 0 K; the search lets the outer 3 to 4 Å of each crystal mix, which for a reactive metal can take up most or all of the contact, as that may be only 11 Å thick", "the search is short and can miss the lowest arrangement, and the barriers have no image lowering or band bending", "the k-mesh is shifted to leave out the zone's centre, so states at a band's very edge aren't sampled; a negative barrier means that the Fermi level lies in the band, and its size is rough", "VASP supplied the band edges' small steps from the k-mesh to the true extrema, and the spin–orbit shift", "in choosing the cells, any more or less O than a stoichiometric face has was priced at whichever end of the semiconductor's range of chemical potentials favours it least"], "caution": "Some of these results are doubtful; see the notes after them.", "electron_barrier_eV": 0.81, "hole_barrier_eV": 3.82, "hse06_band_gap_eV": 4.62, "interface_energy_J_per_m2": 1.13, "interface_energy_with_no_reservoir_J_per_m2": 2.2, "values_are": "means over the cells", "cells_without_a_result": 0, "barrier_standard_error_eV": 1.45, "barrier_standard_error_is": "from the difference between a cell's two interfaces", "chemical_potentials_against_the_elements_eV": {"Ga": -2.59, "O": -1.72, "W": -0.23, "C": -0.23}, "cells": [{"contact_face": "(0001)", "contact_strains_percent": [-1.2, -1.2], "area_angstrom2": 43.0, "formula": "C24Ga41O64W30", "electron_barrier_eV": 0.81, "hole_barrier_eV": 3.82, "interface_energy_J_per_m2": 1.13, "rough_electron_barriers_at_the_semiconductors_upper_and_lower_faces_from_the_field_in_its_middle_eV": [2.26, -0.64], "k_mesh": [6, 4, 1], "largest_force_eV_per_angstrom": 0.053, "relaxation_settled": true, "thickest_mixed_layer_angstrom": 0.0, "contact_atoms": 54, "contact_atoms_over_3.6_angstrom_from_the_semiconductors": 30, "structure_from_the_learned_potential": {"lattice_angstrom": [[4.984, 0.0, 0.0], [0.0, 8.633, 0.0], [-0.288, -1.512, 39.233]], "species": ["W", "W", "W", "W", "W", "W", "C", "C", "C", "C", "C", "C", "W", "W", "W", "W", "W", "W", "O", "O", "O", "O", "Ga", "Ga", "Ga", "Ga", "O", "O", "O", "O", "O", "O", "Ga", "Ga", "Ga", "Ga", "O", "O", "O", "O", "O", "O", "Ga", "Ga", "Ga", "Ga", "O", "O", "O", "O", "O", "O", "Ga", "Ga", "Ga", "Ga", "O", "O", "O", "O", "O", "O", "Ga", "Ga", "Ga", "Ga", "O", "O", "O", "O", "O", "O", "Ga", "Ga", "Ga", "Ga", "O", "O", "O", "O", "O", "O", "Ga", "Ga", "Ga", "Ga", "O", "O", "O", "O", "O", "O", "Ga", "Ga", "Ga", "Ga", "O", "O", "O", "O", "O", "O", "Ga", "Ga", "Ga", "Ga", "O", "O", "O", "O", "O", "O", "Ga", "Ga", "Ga", "Ga", "Ga", "O", "O", "O", "O", "O", "O", "W", "W", "W", "W", "W", "W", "C", "C", "C", "C", "C", "C", "W", "W", "W", "W", "W", "W", "C", "C", "C", "C", "C", "C", "W", "W", "W", "W", "W", "W", "C", "C", "C", "C", "C", "C"], "cartesian_positions_angstrom": [[1.084, 5.886, -15.704], [3.576, 4.442, -15.704], [3.575, 7.333, -15.69], [1.083, 2.997, -15.688], [1.078, 8.767, -15.68], [3.571, 1.564, -15.68], [-0.579, 5.877, -14.28], [1.911, 4.447, -14.273], [1.903, 7.316, -14.269], [-0.582, 3.011, -14.267], [-0.576, 8.77, -14.215], [1.916, 1.56, -14.214], [3.551, 4.455, -12.857], [3.577, 7.295, -12.886], [1.056, 5.876, -12.855], [1.094, 3.025, -12.866], [3.574, 1.596, -12.8], [1.098, 8.745, -12.797], [-0.61, 5.881, -11.637], [1.888, 4.454, -11.621], [1.978, 7.234, -11.518], [-0.518, 3.099, -11.518], [-0.507, 8.895, -10.771], [2.029, 1.429, -10.662], [2.412, 7.117, -9.609], [-0.074, 3.15, -9.615], [4.215, 7.549, -9.403], [4.144, 1.527, -9.049], [1.726, 0.166, -9.032], [1.73, 2.797, -9.226], [4.118, 4.622, -8.97], [1.509, 5.731, -8.93], [2.486, 4.333, -8.124], [4.998, 0.059, -8.029], [0.038, 5.709, -7.618], [2.511, 1.445, -7.639], [0.737, 7.318, -6.808], [3.46, 0.013, -6.789], [3.285, 5.683, -6.764], [0.798, 1.338, -6.764], [3.263, 2.995, -6.824], [0.991, 4.27, -6.786], [-0.001, 2.871, -5.892], [2.493, 7.197, -5.905], [4.983, -0.008, -5.254], [2.49, 4.319, -5.298], [1.746, 8.504, -4.533], [4.221, 1.569, -4.53], [1.52, 2.871, -4.519], [4.232, 4.189, -4.535], [1.72, 5.888, -4.538], [4.004, 7.191, -4.511], [2.492, 1.439, -3.657], [0.0, 5.755, -3.657], [0.0, 2.878, -3.064], [2.492, 7.194, -3.064], [0.757, 4.445, -2.24], [3.249, 2.75, -2.24], [0.979, 1.439, -2.24], [3.249, 0.128, -2.24], [0.757, 7.066, -2.24], [3.471, 5.755, -2.24], [2.492, 4.316, -1.417], [0.0, 0.0, -1.417], [2.492, 1.439, -0.823], [0.0, 5.755, -0.823], [4.228, 1.311, 0.0], [1.736, 3.006, 0.0], [4.005, 4.316, 0.0], [1.736, 5.627, 0.0], [4.228, 7.322, 0.0], [1.513, 8.633, 0.0], [0.0, 2.878, 0.823], [2.492, 7.194, 0.823], [2.492, 4.316, 1.417], [4.984, 8.633, 1.417], [3.249, 5.884, 2.24], [0.757, 4.188, 2.24], [3.471, 2.878, 2.24], [0.757, 1.567, 2.24], [3.249, 8.505, 2.24], [0.979, 7.194, 2.24], [0.0, 5.755, 3.064], [2.492, 1.439, 3.064], [0.0, 2.878, 3.657], [2.492, 7.194, 3.657], [1.739, 2.766, 4.498], [4.234, 4.438, 4.523], [1.513, 5.758, 4.511], [4.223, 7.048, 4.488], [1.732, 0.132, 4.461], [4.01, 1.442, 4.493], [2.493, 4.342, 5.33], [4.986, 8.604, 5.28], [-0.01, 5.786, 5.944], [2.506, 1.411, 5.862], [0.778, 1.333, 6.656], [0.802, 7.333, 6.724], [3.475, 0.008, 6.714], [0.943, 4.314, 6.803], [3.181, 3.036, 6.759], [3.259, 5.628, 6.826], [4.939, 2.848, 7.337], [2.496, 7.22, 7.792], [5.009, 0.045, 8.046], [2.511, 4.343, 8.237], [4.272, 1.693, 8.815], [1.659, 8.596, 8.948], [4.053, 7.367, 8.976], [1.747, 5.851, 9.015], [1.674, 2.922, 9.237], [4.228, 4.34, 9.271], [0.059, 5.985, 9.716], [2.573, 1.3, 9.793], [0.049, 2.905, 10.22], [4.734, 7.52, 11.617], [4.146, 1.271, 11.721], [4.142, 7.239, 13.664], [4.1, 1.499, 13.673], [1.632, 8.679, 13.719], [4.116, 4.368, 13.719], [1.628, 5.806, 13.72], [1.626, 2.93, 13.724], [3.286, 5.795, 14.947], [3.28, 8.674, 14.954], [0.81, 1.492, 14.959], [3.276, 2.95, 14.958], [0.791, 4.368, 14.962], [0.81, 7.241, 14.969], [4.116, 1.489, 16.353], [4.117, 7.243, 16.362], [1.629, 0.052, 16.374], [4.116, 4.37, 16.374], [1.622, 2.93, 16.378], [1.628, 5.805, 16.379], [3.288, 0.054, 17.811], [3.286, 2.931, 17.811], [3.287, 5.81, 17.814], [0.793, 1.492, 17.813], [0.793, 4.371, 17.814], [0.794, 7.248, 17.817], [1.625, 5.81, 19.237], [4.116, 4.369, 19.235], [1.627, 0.054, 19.236], [4.118, 7.25, 19.235], [1.625, 2.929, 19.234], [4.118, 1.491, 19.23], [0.794, 7.251, 20.68], [3.286, 5.813, 20.675], [0.794, 1.491, 20.676], [3.286, 0.054, 20.679], [0.795, 4.372, 20.674], [3.287, 2.931, 20.673], [1.625, 5.815, 22.114], [4.117, 4.373, 22.107], [1.624, 0.052, 22.124], [4.116, 7.252, 22.123], [1.625, 2.928, 22.108], [4.118, 1.488, 22.114]]}, "structure_relaxed_in_r2scan": {"lattice_angstrom": [[4.984, 0.0, 0.0], [0.0, 8.633, 0.0], [-0.368, -1.538, 39.104]], "species": ["W", "W", "W", "W", "W", "W", "C", "C", "C", "C", "C", "C", "W", "W", "W", "W", "W", "W", "O", "O", "O", "O", "Ga", "Ga", "Ga", "Ga", "O", "O", "O", "O", "O", "O", "Ga", "Ga", "Ga", "Ga", "O", "O", "O", "O", "O", "O", "Ga", "Ga", "Ga", "Ga", "O", "O", "O", "O", "O", "O", "Ga", "Ga", "Ga", "Ga", "O", "O", "O", "O", "O", "O", "Ga", "Ga", "Ga", "Ga", "O", "O", "O", "O", "O", "O", "Ga", "Ga", "Ga", "Ga", "O", "O", "O", "O", "O", "O", "Ga", "Ga", "Ga", "Ga", "O", "O", "O", "O", "O", "O", "Ga", "Ga", "Ga", "Ga", "O", "O", "O", "O", "O", "O", "Ga", "Ga", "Ga", "Ga", "O", "O", "O", "O", "O", "O", "Ga", "Ga", "Ga", "Ga", "Ga", "O", "O", "O", "O", "O", "O", "W", "W", "W", "W", "W", "W", "C", "C", "C", "C", "C", "C", "W", "W", "W", "W", "W", "W", "C", "C", "C", "C", "C", "C", "W", "W", "W", "W", "W", "W", "C", "C", "C", "C", "C", "C"], "cartesian_positions_angstrom": [[1.144, 5.849, -15.693], [3.636, 4.41, -15.693], [3.638, 7.298, -15.687], [1.146, 2.964, -15.684], [1.144, 8.728, -15.674], [3.636, 1.535, -15.672], [-0.517, 5.842, -14.267], [1.973, 4.414, -14.261], [1.957, 7.282, -14.246], [-0.531, 2.977, -14.245], [-0.522, 8.731, -14.203], [1.968, 1.535, -14.207], [3.613, 4.429, -12.872], [3.636, 7.266, -12.895], [1.119, 5.83, -12.871], [1.147, 2.987, -12.882], [3.63, 1.564, -12.812], [1.162, 8.704, -12.823], [-0.542, 5.842, -11.664], [1.955, 4.416, -11.65], [2.032, 7.168, -11.51], [-0.47, 3.091, -11.51], [-0.468, 8.81, -10.816], [2.06, 1.387, -10.664], [2.391, 7.137, -9.628], [-0.101, 3.086, -9.63], [4.198, 7.532, -9.349], [4.101, 1.573, -8.87], [1.723, 0.141, -8.948], [1.704, 2.79, -9.174], [4.127, 4.572, -8.942], [1.515, 5.747, -8.904], [2.471, 4.323, -8.139], [4.992, 0.073, -8.017], [0.029, 5.713, -7.641], [2.52, 1.455, -7.621], [0.72, 7.316, -6.768], [3.467, 0.021, -6.723], [3.284, 5.69, -6.755], [0.812, 1.334, -6.704], [3.23, 3.019, -6.738], [0.981, 4.286, -6.762], [-0.003, 2.878, -5.892], [2.483, 7.197, -5.91], [4.977, -0.007, -5.26], [2.493, 4.316, -5.311], [1.736, 8.495, -4.496], [4.224, 1.572, -4.494], [1.512, 2.882, -4.483], [4.228, 4.19, -4.504], [1.728, 5.885, -4.516], [4.0, 7.196, -4.477], [2.492, 1.439, -3.657], [0.0, 5.755, -3.657], [0.0, 2.878, -3.064], [2.492, 7.194, -3.064], [0.757, 4.445, -2.24], [3.249, 2.75, -2.24], [0.979, 1.439, -2.24], [3.249, 0.128, -2.24], [0.757, 7.066, -2.24], [3.471, 5.755, -2.24], [2.492, 4.316, -1.417], [0.0, 0.0, -1.417], [2.492, 1.439, -0.823], [0.0, 5.755, -0.823], [4.228, 1.311, 0.0], [1.736, 3.006, 0.0], [4.005, 4.316, 0.0], [1.736, 5.627, 0.0], [4.228, 7.322, 0.0], [1.513, 8.633, 0.0], [0.0, 2.878, 0.823], [2.492, 7.194, 0.823], [2.492, 4.316, 1.417], [4.984, 8.633, 1.417], [3.249, 5.884, 2.24], [0.757, 4.188, 2.24], [3.471, 2.878, 2.24], [0.757, 1.567, 2.24], [3.249, 8.505, 2.24], [0.979, 7.194, 2.24], [0.0, 5.755, 3.064], [2.492, 1.439, 3.064], [0.0, 2.878, 3.657], [2.492, 7.194, 3.657], [1.746, 2.768, 4.467], [4.228, 4.444, 4.48], [1.515, 5.754, 4.473], [4.227, 7.055, 4.458], [1.732, 0.136, 4.436], [4.008, 1.439, 4.46], [2.496, 4.342, 5.325], [4.988, 8.612, 5.277], [-0.008, 5.784, 5.936], [2.51, 1.426, 5.875], [0.767, 1.345, 6.632], [0.802, 7.336, 6.68], [3.468, 0.001, 6.678], [0.951, 4.31, 6.738], [3.22, 3.035, 6.733], [3.253, 5.628, 6.772], [4.975, 2.86, 7.421], [2.482, 7.212, 7.774], [4.987, 0.04, 8.027], [2.509, 4.341, 8.192], [4.234, 1.653, 8.816], [1.649, 8.588, 8.904], [4.053, 7.319, 8.906], [1.723, 5.832, 8.964], [1.575, 2.897, 9.076], [4.221, 4.3, 9.187], [0.043, 5.96, 9.724], [2.51, 1.321, 9.764], [0.022, 2.887, 10.242], [4.772, 7.47, 11.655], [4.067, 1.184, 11.665], [4.118, 7.179, 13.622], [4.071, 1.446, 13.629], [1.616, 8.619, 13.677], [4.09, 4.311, 13.688], [1.607, 5.756, 13.683], [1.609, 2.871, 13.686], [3.265, 5.737, 14.905], [3.26, 8.622, 14.912], [0.787, 1.436, 14.907], [3.256, 2.89, 14.911], [0.772, 4.311, 14.906], [0.792, 7.184, 14.92], [4.097, 1.436, 16.279], [4.1, 7.185, 16.284], [1.61, -0.004, 16.294], [4.097, 4.313, 16.297], [1.604, 2.874, 16.295], [1.608, 5.746, 16.298], [3.271, -0.005, 17.733], [3.268, 2.872, 17.734], [3.268, 5.752, 17.735], [0.775, 1.434, 17.735], [0.775, 4.311, 17.737], [0.777, 7.19, 17.737], [1.607, 5.752, 19.154], [4.097, 4.313, 19.15], [1.609, -0.004, 19.151], [4.1, 7.19, 19.152], [1.605, 2.872, 19.15], [4.099, 1.433, 19.151], [0.777, 7.191, 20.578], [3.268, 5.753, 20.575], [0.776, 1.433, 20.576], [3.27, -0.005, 20.578], [0.774, 4.312, 20.574], [3.266, 2.873, 20.574], [1.606, 5.754, 22.005], [4.097, 4.315, 21.998], [1.611, -0.005, 22.009], [4.103, 7.192, 22.009], [1.605, 2.87, 21.998], [4.099, 1.432, 22.005]]}}], "notes_on_the_results": {"notes": ["at electron barriers under 0.27 eV the Fermi level is inside r²SCAN's own conduction band, whose electrons may hold the barrier up", "the search could add or remove atoms at the chemical potentials given, as if from a reservoir, and the interface energy includes what that gained; had the two crystals been their only source, with pure elements left over, the same cells would give 2.20 J/m², or less if those elements reacted in turn"]}, "run_times": ["structure search with the learned potential PET-MAD, 2 runs (154 to 159 atoms): 769 to 850 s each on 16 vCPUs (AMD EPYC, Intel Xeon).", "r²SCAN relaxation in our DFT code (159 atoms): 689 s on 16 vCPUs (Intel Xeon).", "r²SCAN single point in our DFT code (159 atoms): 735 s on 16 vCPUs (AMD EPYC)."]}